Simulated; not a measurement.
{"material": "amorphous As₄₈Se₅₂", "nominal_atomic_percent": {"As": 48.0, "Se": 52.0}, "how_its_cells_were_made": "A learned potential (a NEP) cooled 6 melts of about 100 atoms (starting temperature 1200 K) at 0.7 K/ps, under 0.3 GPa, and another, PET-MAD, annealed them. VASP, in r²SCAN+rVV10 without spin, then relaxed each glass's atoms and volume at 0 K. The melts were cooled under a load, which was chosen to bring six trial glasses near their measured densities. So fast a quench leaves more disorder than a real glass has, and the composition may really crystallise or unmix.", "cell": "Number 6 of 6. One cell's values scatter about the glass's.", "atoms_in_the_cell": {"As": 48, "Se": 52}, "structure": {"method": "A learned potential's quench, last relaxed in r²SCAN+rVV10 by our DFT code.", "cubic_cell_side_angstrom": 14.178, "positions_angstrom": {"As": [[13.45, 12.89, 3.9], [13.94, 8.97, 3.56], [4.37, 12.21, 5.53], [11.53, 5.52, 4.02], [6.9, 3.43, 1.37], [10.59, 9.0, 4.8], [2.56, 1.19, 5.29], [11.69, 5.56, 8.55], [1.12, 3.25, 5.23], [9.14, 7.5, 10.02], [8.06, 12.3, 5.69], [0.89, 5.92, 12.13], [5.14, 12.42, 13.67], [0.25, 10.93, 11.09], [9.21, 4.32, 1.15], [4.66, 2.41, 9.39], [10.13, 2.07, 7.84], [13.73, 0.44, 9.99], [5.54, 10.63, 3.91], [5.85, 1.62, 12.67], [12.2, 1.73, 5.08], [11.9, 2.86, 13.34], [4.28, 4.84, 6.66], [4.18, 2.47, 3.8], [3.56, 7.7, 2.25], [8.27, 13.39, 0.66], [12.1, 10.44, 11.82], [12.32, 9.26, 6.66], [2.96, 9.24, 9.82], [7.26, 10.26, 9.11], [11.39, 0.32, 10.96], [11.22, 7.72, 2.73], [1.77, 0.11, 3.2], [8.6, 10.08, 12.43], [6.28, 10.31, 11.41], [9.34, 12.77, 3.58], [13.39, 5.77, 0.77], [12.01, 10.27, 0.96], [11.22, 11.38, 4.4], [4.91, 6.28, 8.56], [4.28, 7.29, 12.93], [3.15, 9.83, 1.0], [7.94, 6.41, 3.63], [4.66, 12.79, 9.87], [8.26, 4.96, 7.54], [9.37, 4.39, 3.63], [2.59, 13.9, 11.94], [1.12, 5.74, 8.67]], "Se": [[11.11, 11.39, 6.79], [2.93, 12.19, 3.57], [3.53, 8.09, 7.74], [10.22, 14.08, 8.94], [11.69, 5.23, 13.25], [2.18, 3.74, 7.52], [6.19, 13.67, 4.91], [8.67, 11.25, 1.87], [5.68, 2.99, 7.22], [9.9, 1.13, 5.61], [9.42, 10.64, 10.21], [0.11, 10.59, 1.81], [9.01, 7.63, 1.83], [8.06, 12.94, 12.56], [1.04, 4.48, 14.05], [6.66, 1.58, 10.36], [6.7, 6.78, 7.02], [13.41, 12.27, 9.38], [8.55, 5.1, 9.92], [5.46, 10.09, 0.41], [2.71, 12.77, 14.09], [1.33, 7.25, 3.08], [3.46, 1.97, 12.34], [13.54, 6.16, 7.09], [0.3, 0.37, 12.28], [5.65, 8.04, 11.05], [8.89, 7.6, 12.37], [12.97, 4.21, 2.52], [10.13, 6.39, 6.84], [3.27, 1.42, 1.84], [13.53, 14.13, 6.0], [2.62, 4.35, 3.78], [10.78, 2.63, 11.21], [10.1, 2.17, 0.68], [12.08, 12.12, 13.6], [12.13, 0.24, 2.75], [4.65, 8.4, 4.27], [5.93, 13.67, 1.33], [6.55, 12.44, 8.42], [6.06, 5.46, 2.45], [2.33, 8.7, 13.19], [7.33, 10.04, 5.39], [12.37, 2.74, 7.5], [0.05, 4.41, 10.36], [6.36, 3.93, 13.24], [11.58, 7.53, 9.98], [3.19, 5.68, 11.44], [0.26, 10.01, 5.65], [3.66, 0.36, 8.54], [2.89, 11.46, 8.85], [12.42, 8.64, 13.43], [0.51, 9.03, 9.6]]}}, "density": {"method": "The volume that VASP's r²SCAN+rVV10 gave after the learned potential's quench.", "known_error": "It was about 4% under the measured density in 32 chalcogenide glasses and films.", "g_per_cm3": 4.49}, "thermal_conductivity": {"method": "Calculated by the harmonic theory of Allen and Feldman, in r²SCAN+rVV10 without spin, by our plane-wave PAW DFT code. That relaxed the cell's atoms again at its volume, to 0.003 eV/Å, and found its force constants by perturbation theory, at 300 eV and Γ. They were interpolated to 4×4×4 wavevectors, with the long-ranged forces of the Born charges. A mode's diffusivity sums its couplings to the others by the heat flux, and we gave that sum's delta function a Gaussian's standard deviation of 0.39 meV, which is four spacings of the lower half of the modes. The modes have Bose–Einstein statistics, and the structure is frozen at every temperature. Anharmonicity, the long free paths of sound waves, any electrons' heat and a film's interfaces are left out.", "known_error": "It usually reads low, and it failed its check on changes. For about 35 chalcogenide glasses and films at room temperature, it gave a median of about 0.75 of the measured value, and 0.6 to 1.15 for eight in ten. Most bulk selenides read about 0.7, as did Ge₂Sb₂Te₅, the best-measured film, while one laboratory's films and two Te-rich glasses mostly read high. It followed the changes among bulk Ge–Ga–Se glasses, but among like tellurides it did worse than assuming none. Other temperatures are unchecked, and many such glasses soften or crystallise below 600 K.", "at_300_k_w_per_m_k": 0.16, "along_x_y_and_z_at_300_k_w_per_m_k": [0.177, 0.159, 0.146], "by_temperature_w_per_m_k": {"100 K": 0.143, "150 K": 0.153, "200 K": 0.157, "250 K": 0.159, "300 K": 0.16, "400 K": 0.162, "500 K": 0.162, "600 K": 0.163}}, "dielectric_response": {"method": "Perturbation theory in r²SCAN+rVV10 by our DFT code, on one shifted k-point, with the ions' part from the harmonic modes at Γ. One soft mode can dominate that part in a cell.", "known_error": "These weren't checked against measurements, and defect levels in a quenched cell's gap can inflate them. In 99 chalcogenide cells the electronic constant was a median 6% above that of a method in VASP, and the static one 9%.", "electronic_dielectric_constant": 9.17, "static_dielectric_constant": 14.6, "mean_born_charges_e": {"As": 1.44, "Se": -1.33}}, "run_times": ["r²SCAN+rVV10 relaxation, perturbation theory with a field and Allen–Feldman sums in our DFT code (100 atoms): 1,122 s on 16 vCPUs (AMD EPYC)."]}